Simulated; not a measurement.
{"formula": "Sr4GaBi", "space_group": "C2/c", "property": "magnetic ground state among collinear orders", "method": {"name": "r²SCAN", "program": "dft", "known_error": "On metals with no moment on V to Ni or in an f shell in our tests, it told rightly whether a magnet has a net moment or is an antiferromagnet in 4 of 7, gave moments to 7 of 18 that have no magnetic order, and made weak magnets' moments several times too large. Its competing phases and elements may have used any of our builds. Put on one zero, their energies agreed within 0.13 meV per atom in nine of ten, but about one magnetic run in fifty ended in another state."}, "notes": ["The moments are spins alone, and a site's is that within a sphere whose radius is about 0.4 of its atom's shortest bond.", "A label such as Sr1 counts that element's sites, in the structure's order.", "The values with spin–orbit coupling rest on a further run, with no atom moved and the spins started along c. All the others leave it out.", "The polarisation is averaged over about 0.1 eV."], "caution": "Some of these results are doubtful; see the notes after them.", "values": {"magnetic_order": "ferromagnetic", "kind_of_order_is_decided_in_this_method": false, "net_moment_μB_per_formula_unit": 0.99, "magnetisation_T": 0.048, "site_moments_μB": {"Sr1": 0.05, "Sr2": 0.04, "Ga": 0.04, "Bi": 0.04}, "spin_polarisation_at_fermi_level_percent": 23, "with_spin_orbit": {"net_spin_moment_μB_per_formula_unit": 0.93}, "without_it_on_the_same_k_points": {"net_spin_moment_μB_per_formula_unit": 0.94}, "list_of_orders": [{"order": "parallel spins", "energy_meV_per_magnetic_atom": 0}, {"order": "no moments", "energy_meV_per_magnetic_atom": 14.2}]}, "structure": {"cell": {"a": 10.421, "b": 14.965, "c": 7.292, "beta": 121.7}, "sites": [["Sr", "8f", 0.1181, 0.1742, 0.09], ["Sr", "8f", 0.2081, 0.4401, 0.2813], ["Ga", "4e", 0, 0.0007, 0.25], ["Bi", "4e", 0, 0.6351, 0.25]], "relaxed_in": "r²SCAN", "starting_structure": "a calculated one from the Alexandria database"}, "ground_state": {"method": "r²SCAN", "program": "dft", "energy_above_hull_meV_per_atom": 51}, "notes_on_the_results": {"notes": ["By their coarse meshes of k-points, the list's energies can be several meV off.", "The magnetic order is undecided, since a rougher run with opposed spins, which are slight within the atomic spheres, ended near or below parallel spins and wasn't followed up. The values are for the lowest of the other states. DFT often gives a metal weak moments that the real one lacks, so this one's may not be real.", "No state is clearly lower than this one, of those found from seven collinear starts. The list's distances and energies, per Sr or Ga or Bi atom, are from rougher runs with fewer k-points, on the structure relaxed from parallel spins. With the two compared states relaxed and with the full k-points, the best other state lies 15.0 meV per Sr or Ga or Bi atom higher. Most of the moment lies outside the spheres of the atoms that count as magnetic, so these energies aren't couplings between those atoms' spins. One rougher run, whose opposed spins are slight within the atomic spheres, ended 1.7 meV per Sr or Ga or Bi atom above parallel spins, and isn't counted among the other states. So parallel spins may lead by less or not at all."]}}